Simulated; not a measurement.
{"series": "Reduction of Cu(II) with 2 × L, at a net charge of +2, to Cu(I), with no proton", "what_changes": "the ligand L", "about": "These values are gathered from the members' own records, and the series may have further members that aren't given here. A pair of members is compared in the methods that have both. The methods disagree on it if two put it in opposite orders, each by more than any stated margin, and it's otherwise too close to tell if one is within that margin. Signs are counted likewise. A percentage is null where the mean size is within the margin. Agreement between methods doesn't show that they're right.", "quantities": [{"quantity": "standard potential against the hydrogen electrode, in V, with 12 outer waters", "methods_and_checks": ["Single points in def2-TZVPD and SMD water, with any CCSD(T) in a local approximation (DLPNO) and near its basis limit, on B3LYP-D4's structures and vibrations of the lowest forms that a learned potential proposed, at 25 °C. Any CCSD(T) has ωB97M-V's outer waters. All methods share their arrangements, which scatter by about 6 kJ/mol a solute, so small differences between members may be chance. Against 76 potentials that were measured, or follow from measured constants, ωB97M-V's values with 12 outer waters were 0.20 V off on average (34% of their mean size), with a mean error of +0.12. The other methods' average misses were: PBE0-D3(BJ) 0.19, r²SCAN-D4 0.31, CCSD(T) 0.08 (on 12). Between like-charged cases that differ only in the ion or the ligand, the 104 changes were off by 35% of their measured mean size, and 96% of the 83 of 0.2 V or more had the right sign. Within one oxidation state, the 46 changes were off by 14% of their measured mean size, and 100% of the 35 of 0.2 V or more had the right sign. The check of ωB97M-V, whose marks were 0.3 V, 50% and 85%, was passed."], "members": [{"member": "1,2,4-triazole", "note": "[Cu(C₂H₃N₃)₂(H₂O)₃]²⁺ + e⁻ ⇌ [Cu(C₂H₃N₃)₂(H₂O)]⁺ + 2 H₂O.", "ωB97M-V": 0.19, "PBE0-D3(BJ)": 0.39, "r²SCAN-D4": 0.12}, {"member": "ammonia", "note": "[Cu(NH₃)₂(H₂O)₄]²⁺ + e⁻ ⇌ [Cu(NH₃)₂]⁺ + 4 H₂O.", "ωB97M-V": 0.17, "PBE0-D3(BJ)": 0.33, "r²SCAN-D4": 0.11}, {"member": "benzotriazole", "note": "[Cu(C₆H₅N₃)₂(H₂O)₄]²⁺ + e⁻ ⇌ [Cu(C₆H₅N₃)₂(H₂O)₂]⁺ + 2 H₂O.", "ωB97M-V": 0.27, "PBE0-D3(BJ)": 0.56, "r²SCAN-D4": 0.37}, {"member": "ethanolamine", "note": "[Cu(C₂H₇NO)₂(H₂O)₂]²⁺ + e⁻ ⇌ [Cu(C₂H₇NO)₂]⁺ + 2 H₂O.", "ωB97M-V": -0.06, "PBE0-D3(BJ)": 0.06, "r²SCAN-D4": -0.16}, {"member": "ethylenediamine", "note": "[Cu(C₂H₈N₂)₂(H₂O)]²⁺ + e⁻ ⇌ [Cu(C₂H₈N₂)₂]⁺ + H₂O.", "ωB97M-V": -0.43, "PBE0-D3(BJ)": -0.46, "r²SCAN-D4": -0.56}, {"member": "hydroxylamine", "note": "[Cu(NH₂OH)₂(H₂O)₄]²⁺ + e⁻ ⇌ [Cu(NH₂OH)₂]⁺ + 4 H₂O.", "ωB97M-V": 0.23, "PBE0-D3(BJ)": 0.37, "r²SCAN-D4": 0.11}, {"member": "imidazole", "note": "[Cu(C₃H₄N₂)₂(H₂O)₃]²⁺ + e⁻ ⇌ [Cu(C₃H₄N₂)₂]⁺ + 3 H₂O.", "ωB97M-V": 0.25, "PBE0-D3(BJ)": 0.43, "r²SCAN-D4": 0.14}, {"member": "pyrazole", "note": "[Cu(C₃H₄N₂)₂(H₂O)₄]²⁺ + e⁻ ⇌ [Cu(C₃H₄N₂)₂]⁺ + 4 H₂O.", "ωB97M-V": 0.15, "PBE0-D3(BJ)": 0.41, "r²SCAN-D4": 0.18}], "agreement": {"margin": 0.05, "all methods": {"on_each_member's_sign": {"agree": 7, "disagree": 1}, "on_each_pair's_order": {"agree": 16, "disagree": 1, "too_close_to_tell": 11}}, "PBE0-D3(BJ) against ωB97M-V": {"on_each_member's_sign": {"agree": 7, "disagree": 1}, "on_each_pair's_order": {"agree": 17, "disagree": 0, "too_close_to_tell": 11}, "mean_difference": 0.165, "mean_absolute_difference_as_percent_of_the_mean_size": 78.9, "mean_absolute_difference_in_changes_between_members_as_percent_of_their_mean_size": 46.8}, "r²SCAN-D4 against ωB97M-V": {"on_each_member's_sign": {"agree": 8, "disagree": 0}, "on_each_pair's_order": {"agree": 16, "disagree": 1, "too_close_to_tell": 11}, "mean_difference": -0.0575, "mean_absolute_difference_as_percent_of_the_mean_size": 41.1, "mean_absolute_difference_in_changes_between_members_as_percent_of_their_mean_size": 37.9}}}, {"quantity": "standard potential against the hydrogen electrode, in V, with no outer waters", "methods_and_checks": ["Single points in def2-TZVPD and SMD water, with any CCSD(T) in a local approximation (DLPNO) and near its basis limit, on B3LYP-D4's structures and vibrations of the lowest forms that a learned potential proposed, at 25 °C. Each species' form was chosen by ωB97M-V, allowing for outer waters, and so needn't be its lowest without them, or in another method. Against 76 potentials that were measured, or follow from measured constants, ωB97M-V's values with no outer waters were 0.47 V off on average (83% of their mean size), with a mean error of +0.43. The other methods' average misses were: PBE0-D3(BJ) 0.36, r²SCAN-D4 0.27, LC-ωPBE-D3(BJ) 0.44, CCSD(T) 0.29 (on 12). Between like-charged cases that differ only in the ion or the ligand, the 104 changes were off by 29% of their measured mean size, and 99% of the 83 of 0.2 V or more had the right sign. Within one oxidation state, the 46 changes were off by 18% of their measured mean size, and 100% of the 35 of 0.2 V or more had the right sign. The check of ωB97M-V, whose marks were 0.3 V, 50% and 85%, was missed."], "members": [{"member": "1,2,4-triazole", "note": "[Cu(C₂H₃N₃)₂(H₂O)₃]²⁺ + e⁻ ⇌ [Cu(C₂H₃N₃)₂]⁺ + 3 H₂O.", "ωB97M-V": 0.97, "PBE0-D3(BJ)": 0.8, "r²SCAN-D4": 0.6, "LC-ωPBE-D3(BJ)": 1.02}, {"member": "ammonia", "note": "[Cu(NH₃)₂(H₂O)₄]²⁺ + e⁻ ⇌ [Cu(NH₃)₂]⁺ + 4 H₂O.", "ωB97M-V": 0.87, "PBE0-D3(BJ)": 0.71, "r²SCAN-D4": 0.47, "LC-ωPBE-D3(BJ)": 0.96}, {"member": "benzotriazole", "note": "[Cu(C₆H₅N₃)₂(H₂O)₄]²⁺ + e⁻ ⇌ [Cu(C₆H₅N₃)₂(H₂O)]⁺ + 3 H₂O.", "ωB97M-V": 0.86, "PBE0-D3(BJ)": 0.76, "r²SCAN-D4": 0.6, "LC-ωPBE-D3(BJ)": 0.94}, {"member": "ethanolamine", "note": "[Cu(C₂H₇NO)₂(H₂O)₂]²⁺ + e⁻ ⇌ [Cu(C₂H₇NO)₂]⁺ + 2 H₂O.", "ωB97M-V": 0.5, "PBE0-D3(BJ)": 0.35, "r²SCAN-D4": 0.15, "LC-ωPBE-D3(BJ)": 0.53}, {"member": "ethylenediamine", "note": "[Cu(C₂H₈N₂)₂(H₂O)₂]²⁺ + e⁻ ⇌ [Cu(C₂H₈N₂)₂]⁺ + 2 H₂O.", "ωB97M-V": -0.09, "PBE0-D3(BJ)": -0.36, "r²SCAN-D4": -0.52, "LC-ωPBE-D3(BJ)": -0.16}, {"member": "hydroxylamine", "note": "[Cu(NH₂OH)₂(H₂O)₄]²⁺ + e⁻ ⇌ [Cu(NH₂OH)₂(H₂O)]⁺ + 3 H₂O.", "ωB97M-V": 0.77, "PBE0-D3(BJ)": 0.57, "r²SCAN-D4": 0.32, "LC-ωPBE-D3(BJ)": 0.83}, {"member": "imidazole", "note": "[Cu(C₃H₄N₂)₂(H₂O)₄]²⁺ + e⁻ ⇌ [Cu(C₃H₄N₂)₂]⁺ + 4 H₂O.", "ωB97M-V": 0.92, "PBE0-D3(BJ)": 0.8, "r²SCAN-D4": 0.59, "LC-ωPBE-D3(BJ)": 1.02}, {"member": "pyrazole", "note": "[Cu(C₃H₄N₂)₂(H₂O)₄]²⁺ + e⁻ ⇌ [Cu(C₃H₄N₂)₂]⁺ + 4 H₂O.", "ωB97M-V": 0.91, "PBE0-D3(BJ)": 0.79, "r²SCAN-D4": 0.6, "LC-ωPBE-D3(BJ)": 1.02}], "agreement": {"margin": 0.05, "all methods": {"on_each_member's_sign": {"agree": 8, "disagree": 0}, "on_each_pair's_order": {"agree": 19, "disagree": 0, "too_close_to_tell": 9}}, "PBE0-D3(BJ) against ωB97M-V": {"on_each_member's_sign": {"agree": 8, "disagree": 0}, "on_each_pair's_order": {"agree": 19, "disagree": 0, "too_close_to_tell": 9}, "mean_difference": -0.161, "mean_absolute_difference_as_percent_of_the_mean_size": 21.9, "mean_absolute_difference_in_changes_between_members_as_percent_of_their_mean_size": 17.6}, "r²SCAN-D4 against ωB97M-V": {"on_each_member's_sign": {"agree": 8, "disagree": 0}, "on_each_pair's_order": {"agree": 19, "disagree": 0, "too_close_to_tell": 9}, "mean_difference": -0.363, "mean_absolute_difference_as_percent_of_the_mean_size": 49.2, "mean_absolute_difference_in_changes_between_members_as_percent_of_their_mean_size": 21.7}, "LC-ωPBE-D3(BJ) against ωB97M-V": {"on_each_member's_sign": {"agree": 8, "disagree": 0}, "on_each_pair's_order": {"agree": 21, "disagree": 0, "too_close_to_tell": 7}, "mean_difference": 0.0562, "mean_absolute_difference_as_percent_of_the_mean_size": 10.0, "mean_absolute_difference_in_changes_between_members_as_percent_of_their_mean_size": 17.6}}}]}